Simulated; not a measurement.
{"formula": "Ni2NbAl", "space_group": "Fm-3m", "property": "relaxed structure and ground state", "method": {"name": "r²SCAN+D4", "program": "dft", "in_general": "The crystal is relaxed with density functional theory in a plane-wave PAW code, using r²SCAN+D4, with spin. That is r²SCAN, a meta-GGA functional, with the D4 correction for dispersion forces. DFT starts from a learned potential's guess (PET-MAD or PET-OMat) where that lies near the starting structure, and from the starting structure too where the guess goes far. A few collinear magnetic orders are tried wherever a moment survives, and the relaxation keeps the starting symmetry unless such an order lowers it. All this is at 0 K, for perfectly ordered crystals, without zero-point energy, spin–orbit coupling or a Hubbard U. D4 adds an attraction between pairs of atoms, whose strength goes by their elements, their numbers of neighbours and their estimated charges, and a term for triples. For many elements the pairs' strength can change abruptly with the number of neighbours, which put steps of up to 40 meV per atom in the energies of their measured crystals as we scaled the cells. Such steps turned up with Be, Na, Mg, K, Ca, Cr, Mn, Fe, Co, Ni, Rb, Sr, Tc, Ru, Pd, In, Sn, Cs, Ba, Eu, Re, Os, Tl and Pb, though seldom with some of them. Smaller ones, of up to about 7 meV per atom, also turned up with some of the other elements, most often Mo and W."}, "notes": ["The dispersion term of r²SCAN+D4 can change abruptly with an atom's number of neighbours. As we scaled measured crystals' cells, this put steps of up to 12 meV per atom in the energies of some with Ni. We didn't check this crystal or its elements' references for such a step. One could make its cell and energy wrong."], "structure": {"cell": {"a": 5.934}, "sites": [["Ni", "8c", 0.25, 0.25, 0.25], ["Nb", "4a", 0, 0, 0], ["Al", "4b", 0.5, 0.5, 0.5]], "relaxed_in": "r²SCAN+D4", "starting_structure": "a calculated one from the Materials Project", "before_relaxation": {"space_group": "Fm-3m", "cell": {"a": 5.961}, "sites": [["Ni", "8c", 0.25, 0.25, 0.25], ["Nb", "4a", 0, 0, 0], ["Al", "4b", 0.5, 0.5, 0.5]]}}, "values": {"volume_Å3_per_atom": 13.06, "density_g_per_cm3": 7.54, "formation_energy_eV_per_atom": -0.45, "band_gap_eV": 0.0, "magnetic_order": "none"}, "notes_on_the_results": {"notes": ["Relaxed Ni₂NbAl: space group Fm-3m, 4 atoms in the primitive cell, 13.06 Å³ per atom, 7.54 g/cm³", "Neighbours: Ni has 4 Al at 2.57 Å, 4 Nb at 2.57 Å and 6 Ni at 2.97 Å. Nb has 8 Ni at 2.57 Å and 6 Al at 2.97 Å. Al has 8 Ni at 2.57 Å and 6 Nb at 2.97 Å.", "Formation energy: −0.450 eV per atom, from ferromagnetic fcc Ni (space group Fm-3m), bcc Nb (space group Im-3m) and fcc Al (space group Fm-3m).", "Magnetism: no moments. No lower state came from starting with parallel or opposed spins.", "Band gap (r²SCAN+D4): none, so it is a metal. The density of states at the Fermi level, averaged over about 0.1 eV, is 0.54 per eV per atom."]}, "run_times": {"this_calculation": ["r²SCAN+D4 single point, 16 runs: from 4 s (4 atoms, 9×9×9 k-mesh, light settings) to 12 s (8 atoms, 432 k-points, spin-polarised, light settings) on 4 vCPUs (AMD EPYC), summing to 1.8 min.", "r²SCAN+D4 relaxation, 2 runs (4 atoms, 5 steps): 5 s (9×9×9 k-mesh) and 11 s (16×16×16 k-mesh) on 4 vCPUs (AMD EPYC).", "r²SCAN+D4 single point with band energies (4 atoms, 1,024 k-points, bands at 145 k-points): 5 s on 4 vCPUs (AMD EPYC).", "Together these used 8.4 vCPU-minutes."]}}